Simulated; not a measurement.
{"title": "Al dissolved in HfB₂", "series": ["Al in conducting borides, oxides and phosphides, between the sites", "Al in conducting borides, oxides and phosphides, on a metal's site", "Al in conducting borides, oxides and phosphides, on a non-metal's site", "Guests in HfB₂, between the sites", "Guests in HfB₂, on the B site", "Guests in HfB₂, on the Hf site"], "method": "Plane-wave PAW DFT in our DFT code, in a neutral periodic cell of the ideal crystal, of fixed size, at 0 K, with no zero-point energy or spin–orbit coupling. The learned potential PET-OMat-S 1.0 proposed starting structures, and gives none of the values. r²SCAN relaxed them with quicker settings: a 2×2×2 k-mesh, a smearing of 0.2 eV, coarser grids, larger cores for a host's late metals, and plane waves that fade out around 390 eV. r²SCAN's energies are single points at those structures, on a 5×5×5 mesh (interpolated from a coarser one) with that cutoff at 390 eV and a search for lower electronic and magnetic states, and are extrapolated from a smearing of 0.1 eV to none. PBEsol, RPBE and optB86b-vdW gave single points on the coarse mesh, with spin only where r²SCAN has moments and with those structures stretched to each one's own lattice, and take r²SCAN's correction for the mesh.", "definitions": "A solution energy is that of putting one guest atom in the crystal, and is positive where that costs energy. The guest comes from face-centred cubic Al. A removed host atom goes to a reservoir at either of two limits. Each is where the host meets that pure element (hexagonal close-packed Hf; α-rhombohedral B) or, if that comes first, where the other element's vacancies cost nothing. Each method has its own limits, which are named as in r²SCAN. These are outer bounds, which ignore antisites, the host's other compounds and any that the guest would form. A relaxation volume is by how much the defect would swell the crystal at a fixed shape (which the bulk modulus also assumes), from the cell's pressure. The strain energy is roughly what that swelling would take off the solution energy, and hasn't been taken off. A route's highest saddle includes the making of any vacancy, and so is its activation energy in equilibrium, along its easiest direction. Routes and sites that aren't listed aren't compared, and may be lower.", "known_errors": "These solution energies haven't been checked against measurements. Interstitials' barriers in compounds haven't been checked against measurements. In compounds, activation energies were on average 51% off the measured ones, and 9 of 10 were too high. That misses our mark for the values. In tests, a final mesh 1.6 times as dense moved 9 solution energies by 0.03 eV on average (0.9% of their size, and 0.06 eV at most). Cells of twice the size moved 15 solution energies by 0.05 eV on average (1.4% of their size, and 0.19 eV at most). VASP in our DFT code's place moved 9 solution energies by 0.01 eV on average (0.3% of their size, and 0.03 eV at most).", "doubts": ["Some of these results are doubtful; see the notes after them."], "host": {"name": "HfB₂", "structure": "AlB₂ type", "space_group": "P6/mmm (191)", "r²SCAN lattice constants, Å": [3.137, 3.137, 3.479], "r²SCAN bulk modulus, GPa": 258, "supercell": "192 sites, at least 12.55 Å from their images", "formation energy, eV per atom": {"r²SCAN": -1.07, "PBEsol": -1.08, "RPBE": -0.98, "optB86b-vdW": -1.04}, "r²SCAN mean Bader charges, e": {"Hf": 1.7, "B": -0.85}, "r²SCAN chemical potentials, in eV from the pure elements'": {"Hf-rich": {"Hf": 0.0, "B": -1.6}, "B-rich": {"Hf": -3.21, "B": 0.0}}}, "sites": {"on the Hf site": {"solution energy, eV": {"against pure Hf": {"r²SCAN": 3.62, "PBEsol": 3.58, "RPBE": 3.39, "optB86b-vdW": 3.54}, "Hf-rich": {"r²SCAN": 3.62, "PBEsol": 3.58, "RPBE": 3.39, "optB86b-vdW": 3.54}, "B-rich": {"r²SCAN": 0.41, "PBEsol": 0.34, "RPBE": 0.46, "optB86b-vdW": 0.41}}, "agreement": "r²SCAN, PBEsol, RPBE and optB86b-vdW put its value against pure Hf from 3.39 to 3.62 eV, a spread of 6% of r²SCAN's value.", "in r²SCAN": {"guest's nearest atoms' distances, Å": {"B": [2.48, 2.48, 2.49, 2.49, 2.49, 2.49, 2.49, 2.49, 2.49, 2.49, 2.49, 2.49], "Hf": [3.11, 3.11, 3.11, 3.12, 3.12, 3.12]}, "guest's Bader charge, e": 2.34, "guest's Bader volume, Å³": 4.5, "guest's moment, μB": 0.0, "relaxation volume, Å³": -3.7, "those distances in the perfect crystal, Å": {"B": [2.51, 2.51, 2.51, 2.51, 2.51, 2.51, 2.51, 2.51, 2.51, 2.51, 2.51, 2.51], "Hf": [3.14, 3.14, 3.14, 3.14, 3.14, 3.14]}, "guest's distance from the site, Å": 0.01, "largest move of a host atom, Å": 0.02, "strain energy of the fixed cell, eV": 0.01, "atoms around the guest (x y z from it, Å)": "B -1.55 -0.89 1.72; B 0.00 -1.79 1.72; B -1.55 0.90 1.72; B 1.55 -0.89 1.72; B -1.55 -0.89 -1.73; B 0.00 1.79 1.72; B 1.55 0.90 1.72; B 0.00 -1.79 -1.73; B -1.55 0.90 -1.73; B 1.55 -0.89 -1.73; B 0.00 1.79 -1.73; B 1.55 0.90 -1.73; Hf -1.56 -2.70 0.00; Hf -3.11 0.00 0.00; Hf 1.56 -2.69 0.00; Hf -1.55 2.70 0.00; Hf 3.12 0.00 0.00; Hf 1.56 2.70 0.00; Hf 0.00 0.00 3.50"}}, "on the B site": {"solution energy, eV": {"against pure B": {"r²SCAN": 3.88, "PBEsol": 3.96, "RPBE": 3.75, "optB86b-vdW": 3.8}, "Hf-rich": {"r²SCAN": 2.27, "PBEsol": 2.34, "RPBE": 2.28, "optB86b-vdW": 2.24}, "B-rich": {"r²SCAN": 3.88, "PBEsol": 3.96, "RPBE": 3.75, "optB86b-vdW": 3.8}}, "agreement": "r²SCAN, PBEsol, RPBE and optB86b-vdW put its value against pure B from 3.75 to 3.96 eV, a spread of 5% of r²SCAN's value.", "in r²SCAN": {"guest's nearest atoms' distances, Å": {"B": [1.99, 1.99, 1.99], "Hf": [2.58, 2.58, 2.58, 2.58, 2.58, 2.58]}, "guest's Bader charge, e": 1.62, "guest's Bader volume, Å³": 5.7, "guest's moment, μB": 0.0, "relaxation volume, Å³": 11.3, "those distances in the perfect crystal, Å": {"B": [1.81, 1.81, 1.81]}, "guest's distance from the site, Å": 0.0, "largest move of a host atom, Å": 0.18, "strain energy of the fixed cell, eV": 0.05, "atoms around the guest (x y z from it, Å)": "B -1.72 -0.99 0.00; B 1.72 -0.99 0.00; B 0.00 1.99 0.00; Hf 1.62 0.93 1.79; Hf 0.00 -1.87 1.79; Hf 0.00 -1.87 -1.79; Hf -1.62 0.93 -1.79; Hf -1.62 0.93 1.79; Hf 1.62 0.93 -1.79; B 3.18 -0.01 0.00; B 1.58 2.75 0.00; B -1.58 2.75 0.00; B 1.59 -2.75 0.00; B -1.59 -2.75 0.00; B -3.18 -0.01 0.00; B 0.00 0.00 -3.48; B 0.00 0.00 3.48"}}, "added, as an interstitial": {"solution energy, eV": {"r²SCAN": 9.29, "PBEsol": 9.34, "RPBE": 8.85, "optB86b-vdW": 9.01}, "agreement": "r²SCAN, PBEsol, RPBE and optB86b-vdW put it from 8.85 to 9.34 eV, a spread of 5% of r²SCAN's value.", "in r²SCAN": {"form": "The guest is on a site of B, 0.06 Å from its centre. Empty or shared site: B (1.8 Å from the guest). An atom of B (2.0 Å from the guest) lies off the sites, 1.44 Å from an atom of B. An atom of B (2.0 Å from the guest) lies off the sites, 1.44 Å from an atom of B.", "guest's nearest atoms' distances, Å": {"B": [2.02, 2.02, 2.04, 2.04], "Hf": [2.6, 2.6, 2.62, 2.62, 2.62, 2.62]}, "guest's moment, μB": 0.0, "relaxation volume, Å³": 24.1, "atoms around the guest (x y z from it, Å)": "B -1.73 -1.05 0.00; B 1.73 -1.05 0.00; B -0.72 1.91 0.00; B 0.72 1.91 0.00; Hf 0.00 -1.90 -1.78; Hf 0.00 -1.90 1.78; Hf -1.69 0.85 -1.81; Hf 1.69 0.85 1.81; Hf -1.69 0.85 1.81; Hf 1.69 0.85 -1.81; B 3.21 -0.07 0.00; B -3.21 -0.07 0.00; B 1.60 -2.79 0.00; B -1.60 -2.79 0.00; B -1.94 2.79 0.00; B 1.94 2.80 0.00; B 0.00 -0.05 -3.47; B 0.00 -0.05 3.47", "strain energy of the fixed cell, eV": 0.25}}}, "compared": {"Hf-rich": {"lowest of these sites": {"r²SCAN": "B site", "PBEsol": "B site", "RPBE": "B site", "optB86b-vdW": "B site"}, "each route's highest saddle over the guest on its lowest site, eV": {"as an interstitial": {"r²SCAN": 11.35, "PBEsol": 10.96, "RPBE": 10.88, "optB86b-vdW": 10.88}, "by Hf vacancies": {"r²SCAN": 11.38, "PBEsol": 11.93, "RPBE": 10.58, "optB86b-vdW": 11.38}}, "lowest of these routes": {"r²SCAN": "as an interstitial", "PBEsol": "as an interstitial", "RPBE": "by Hf vacancies", "optB86b-vdW": "as an interstitial"}}, "B-rich": {"lowest of these sites": {"r²SCAN": "Hf site", "PBEsol": "Hf site", "RPBE": "Hf site", "optB86b-vdW": "Hf site"}, "each route's highest saddle over the guest on its lowest site, eV": {"as an interstitial": {"r²SCAN": 13.21, "PBEsol": 12.95, "RPBE": 12.7, "optB86b-vdW": 12.71}, "by Hf vacancies": {"r²SCAN": 6.81, "PBEsol": 7.46, "RPBE": 6.54, "optB86b-vdW": 6.96}}, "lowest of these routes": {"r²SCAN": "by Hf vacancies", "PBEsol": "by Hf vacancies", "RPBE": "by Hf vacancies", "optB86b-vdW": "by Hf vacancies"}}}, "notes_on_the_results": {"doubts": ["The route as an interstitial has doubts, which its own record lists.", "The route by Hf vacancies has doubts, which its own record lists."]}, "run_times": ["r²SCAN relaxation of the perfect supercell, in our DFT code (192 atoms): 156 s on 16 vCPUs (AMD EPYC).", "r²SCAN single points at the full cutoff, on the fine mesh with a search for lower electronic states, and on the coarse mesh, in our DFT code, 3 runs (192 atoms): 618 to 895 s each on 32 vCPUs (AMD EPYC).", "single points in PBEsol, RPBE, optB86b-vdW, in our DFT code, 3 runs (192 atoms): 311 to 393 s each on 8 vCPUs (AMD EPYC).", "relaxations of a reference crystal or molecule in each functional, in our DFT code, 8 runs (1 to 36 atoms): 5 to 49 s each on 8 vCPUs (AMD EPYC, Intel Xeon).", "a search for single sites' forms with the learned potential PET-OMat-S 1.0, which only proposes structures, 2 runs (192 atoms): 205 to 210 s each on 4 vCPUs (AMD EPYC).", "r²SCAN relaxations of one site, in our DFT code, 2 runs (192 atoms): 170 to 213 s each on 8 vCPUs (AMD EPYC, Intel Xeon).", "a search for forms and paths with the learned potential PET-OMat-S 1.0, which only proposes structures (193 atoms): 4,311 s on 8 vCPUs (AMD EPYC).", "a stretch of the search for the lowest path, which is many r²SCAN relaxations and elastic bands, in our DFT code, 13 runs (193 atoms): 9 to 11,509 s each on 16 vCPUs (AMD EPYC, Intel Xeon).", "a search for forms and paths with the learned potential PET-MAD-S 1.6, which only proposes structures (193 atoms): 7,274 s on 8 vCPUs (AMD EPYC).", "a stretch of the search for the lowest path, which is many r²SCAN relaxations and elastic bands, in our DFT code, 2 runs (193 atoms): 117 to 2,739 s each on one H100.", "r²SCAN single points at the full cutoff, on the fine mesh with a search for lower electronic states, and on the coarse mesh, in our DFT code, 3 runs (193 atoms): 48 to 60 s each on one H100.", "single points in PBEsol, RPBE, optB86b-vdW, in our DFT code (193 atoms): 26 s on one H100.", "single points in HSE06, in our DFT code (193 atoms): 82 s on one H100."]}